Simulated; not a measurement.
{"formula": "Li2Pt3B", "space_group": "P4_332", "property": "relaxed structure and ground state", "method": {"name": "vdW-DF2", "program": "VASP 6.6.1", "in_general": "The crystal is relaxed with density functional theory in VASP, a plane-wave PAW code, using vdW-DF2, a nonlocal van der Waals functional, with spin. DFT starts from a learned potential's guess (PET-MAD or PET-OMat) where that lies near the starting structure, and from the starting structure too where the guess goes far. A few collinear magnetic orders are tried wherever a moment survives, and the relaxation keeps the starting symmetry unless such an order lowers it. All this is at 0 K, for perfectly ordered crystals, without zero-point energy, spin–orbit coupling or a Hubbard U. VASP gives the energies, forces and stresses, and our own optimiser moves the atoms and the cell, with the stress corrected for the finite cutoff."}, "values": {"volume_Å3_per_atom": 14.4, "density_g_per_cm3": 11.72, "formation_energy_eV_per_atom": -0.628, "band_gap_eV": 0.0, "magnetic_order": "none"}, "structure": {"cell": {"a": 7.018}, "sites": [["Li", "8c", 0.4481, 0.4481, 0.4481], ["Pt", "12d", 0.125, 0.6885, 0.5615], ["B", "4a", 0.125, 0.125, 0.125]], "relaxed_in": "vdW-DF2", "starting_structure": "a measured one from the Crystallography Open Database", "before_relaxation": {"space_group": "P4_332", "cell": {"a": 6.755}, "sites": [["Li", "8c", 0.457, 0.457, 0.457], ["Pt", "12d", 0.125, 0.6921, 0.5579], ["B", "4a", 0.125, 0.125, 0.125]]}}, "measured": ["Measured at an unlisted temperature: a = 6.755 Å (Eibenstein and Jung, Journal of Solid State Chemistry, 1997; COD 1511225). The relaxed volume is 12.1% larger. In the measured cell, the relaxed fractional coordinates put every atom within 0.11 Å of its measured place. One Pt atom's 2 nearest Li in the measured crystal lie at a mean of 2.63 Å, and in the relaxed one the same atoms lie at a mean of 2.84 Å. Either the calculation or the measurement may be at fault, since published coordinates are often much less sure than the cell."], "notes_on_the_results": {"notes": ["Relaxed Li₂Pt₃B: space group P4_332, 24 atoms in the primitive cell, 14.40 Å³ per atom, 11.72 g/cm³", "Neighbours: Li has 3 Li at 2.68 Å and 9 Pt (3 at 2.84, 3 at 2.92 and 3 at 2.94 Å). Pt has 2 B at 2.23 Å (148° apart), 6 Li (2 at 2.84, 2 at 2.92 and 2 at 2.94 Å) and 4 Pt at 2.85 Å. B has 6 Pt at 2.23 Å.", "Formation energy: −0.628 eV per atom, from bcc Li (space group Im-3m), fcc Pt (space group Fm-3m) and α-rhombohedral B (space group R-3m).", "Magnetism: no moments. No lower state came from starting with parallel spins.", "Band gap (vdW-DF2): none, so it is a metal. The density of states at the Fermi level, averaged over about 0.1 eV, is 0.30 per eV per atom."]}, "run_times": {"this_calculation": ["VASP, vdW-DF2 single point, 4 runs (24 atoms): from 59 s (5×5×5 k-mesh, light settings) to 2.1 min (5×5×5 k-mesh, spin-polarised, light settings) on 32 vCPUs, summing to 5.4 min.", "The learned potential PET-OMat, finite-difference Hessian to precondition DFT's relaxation (24 atoms): 11 s on 4 vCPUs (AMD EPYC).", "VASP, vdW-DF2 relaxation (24 atoms, 54 k-points, 3 steps): 3.0 min on 32 vCPUs (AMD EPYC).", "VASP, vdW-DF2 single point with band energies (24 atoms, 128 k-points, bands at 36 k-points): 2.3 min on 32 vCPUs (Intel Xeon).", "Together these used 5.7 vCPU-hours."]}}